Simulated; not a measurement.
{"formula": "RaCrP2O7", "space_group": "P-1", "property": "altermagnetism and spin splitting", "method": {"name": "r²SCAN+U (U = 1 eV on Cr)", "program": "dft", "known_error": "Its classing of a given order agreed with a second analysis for all 137 antiferromagnets in our tests, so it is as sure as the calculated order and structure."}, "notes": ["These values belong to the calculated collinear order, which may well not be the real one, and another order would have others.", "In the calculated order, spins are opposed in all of the Cr–Cr pairs at 3.60 Å and in none at 4.44 Å. The real crystal's pattern can be another.", "The values leave out spin–orbit coupling.", "The remaining notes are on the crystal's structure and ground state.", "Nearly all the compounds of Ra from which the hull is built are copies of like elements' compounds, so a missing competing phase is likelier than usual.", "In our tests on oxides, the gap in r²SCAN with a U missed measured ones by 0.5 eV on average, and was about as often too wide as too narrow.", "r²SCAN+U can choose the wrong magnetic order, or give one to a crystal that really has none."], "values": {"is_altermagnet": false, "largest_spin_moment_within_a_sphere_μB": 3.11}, "structure": {"cell": {"a": 5.379, "b": 7.496, "c": 7.758, "alpha": 103.33, "beta": 90.35, "gamma": 93.69}, "sites": [["Ra", "2i", 0.2201, 0.2721, 0.4262], ["Cr", "2i", 0.2038, 0.1453, 0.9003], ["P", "2i", 0.2778, 0.6853, 0.9042], ["P", "2i", 0.2869, 0.7635, 0.2823], ["O", "2i", 0.0725, 0.8221, 0.9136], ["O", "2i", 0.0639, 0.8841, 0.2954], ["O", "2i", 0.2333, 0.5183, 0.7576], ["O", "2i", 0.2645, 0.6217, 0.091], ["O", "2i", 0.2773, 0.6529, 0.4219], ["O", "2i", 0.4673, 0.1201, 0.71], ["O", "2i", 0.4651, 0.2149, 0.0967]], "relaxed_in": "r²SCAN+U (U = 1 eV on Cr)", "starting_structure": "a guess, made by putting other elements into another crystal's structure, with its cell estimated from like compounds, by learned potentials and a fit to DFT's volumes"}, "ground_state": {"method": "r²SCAN+U", "program": "dft", "energy_above_hull_meV_per_atom": 0, "magnetic_order": "antiferromagnetic"}, "notes_on_the_results": {"notes": ["It isn't an altermagnet, since a translation takes one spin's atoms to the other's, which makes the two spins' bands the same at every k-point. None of the orders that were searched is one."]}}